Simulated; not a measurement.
{"subject": "A step of wet etching: the In–As bond of In(OH)₂(H₂O)–AsH₂, attacked in water by Cl₂, as an oxidant, with 3 further water molecules", "context": "The cluster is a free molecule that stands for one site of InAs, with no lattice to hold it. A metal starts with at most four neighbours here, fewer than it has in many solids, and so may react far more easily than its film. Its levels include its uptake of water, which is taken to be fast, so they aren't like for like with a nonmetal's. It can take up only the case's own few waters, which it shares with any second metal, so it may still have too few. The etchant is met in HCl with an oxidant. Clusters and etchants are crossed systematically, so this needn't be a workable etch, and one step's rate isn't a film's etch rate.", "cluster_smiles": "[OH][In:1]([OH])(<-[OH2])[AsH2:2]", "etchant_smiles": "[Cl:3][Cl:4]", "numbered_atoms": "1 is the centre, 2 leaves it, and 3 or an atom like it attacks, and parts from 4. Protons on N, O, S and halogens are free to move, so the names are of the starting forms.", "total_charge": 0, "method": {"search": "A learned potential (OrbMol-v2), with a correction for the solvent that we fitted to DFT, searched at random for the complexes, intermediates and saddles, with protons passing directly or by way of the other molecules. It kept only paths on which the named etchant breaks the named bond, though a water may bind the centre too, and which leave the cluster's other bonds whole. So an attack by another of the molecules, on another bond or on a capping group may be faster. Most of that search ran on a quicker network that we taught to copy the potential, which then refined the lowest. A second search tried more of the waters on each metal, and other ways of sharing them and their protons, at the minima and saddles of the likelier paths, and a third did so again at those that then seemed to decide the barrier. DFT converged those that seemed clearly lower, and ωB97M-V chose among them. B3LYP-D4 binds each of a metal's ligands about 10 kJ/mol more weakly than ωB97M-V. That, and its liking for H₃O⁺, were then allowed for in choosing those forms, the paths and the side wells. All structures are closed shells, so no path by way of radicals, or of the solid's own electrons and holes, was searched.", "structures_and_vibrations": "B3LYP-D4 in PySCF, in a C-PCM continuum of water with SMD's radii (but at least 2 Å for metals), then converged the lowest candidates, followed each saddle downhill to both its ends by relaxations in short steps, and gave the vibrations, by differences of its forces. Its basis is def2-SVP on H to F, and def2-TZVP on heavier atoms without the main groups' f functions, with diffuse functions on N, chalcogens and halogens. Every structure, vibration and energy here is from DFT or beyond. ", "energies": "Final energies are single points by PySCF, in the def2-TZVPD basis with density fitting, in SMD's continuum of water at 25 °C, with SMD18's radii for Br and I and at least 2 Å for each metal. Elements past Kr have def2's scalar-relativistic core potentials, and there is no other relativity, no spin–orbit coupling and no counterpoise correction. The second continuum is C-PCM, with 1.2 times the van der Waals radii (1.32 Å for H, and at least 2.4 Å for metals) and no surface tensions. The values in a vacuum are on the same structures. There most ions with two or more negative charges don't bind their last electrons, which only the basis holds in. CCSD(T) is a composite estimate of its basis limit in a vacuum, with ωB97M-V's solvation energy added: Hartree–Fock in quadruple zeta, MP2's correlation extrapolated from triple and quadruple zeta (both by PySCF), and Psi4's DLPNO-CCSD(T) less its local MP2 in triple zeta, with its normal cut-offs, but for a tight one on pairs and looser ones on triples. The bases are jun-cc-pV(n+d)Z for H, B to F and Al to Cl, cc-pwCVnZ for the d block, and aug-cc-pwCVnZ less its highest diffuse shell for the heavier p block, with core potentials from Cu on. The d block's outer cores and the heavier p block's d shells are correlated, and other cores are frozen. On 14 small reactions of ours, the local approximation was 0.014 eV (0.6% of their mean size) from canonical CCSD(T) on average, and at most 0.04 eV (3%), and bound every complex a little too weakly.", "charges_and_bond_orders": "Charges, Wiberg's bond orders (both in intrinsic atomic orbitals) and frontier levels are ωB97M-V's in SMD. Atoms are numbered by their lines in that point's own structure, and angles are in degrees.", "free_energies": "A free energy adds to each method's energy the zero-point and thermal terms of a rigid rotor and harmonic oscillator, with Grimme's free-rotor entropy for soft modes, at 1 mol/L. Each state is the lowest arrangement that was found for it, with no symmetry number or entropy of conformers, so values are for one bond. Changes of conformer and of hydrogen bonds, the moves of protons away from an intermediate's centre or within the reactants' and products' complexes, and a metal's uptake of water are all taken to be fast.", "barriers_and_rates": "The barrier is the largest rise in free energy along the path, from the separate reactants, their complex, or any intermediate that is reached before that rise's top. B3LYP-D4, with estimated thermal terms, judges which minima off the path are so reached. But where such a minimum seemed deep enough to raise the barrier, and its way in lay within about 30 kJ/mol of that top, ωB97M-V at 25 °C settles it for all methods. Every method's barrier is along the path that is lowest by ωB97M-V, which needn't be its own lowest. Rates are Eyring's, with no tunnelling or recrossing. The continuum is that of pure water at 25 °C at every temperature, which is a rough stand-in for a hot or concentrated bath, and its own entropy is counted in the energy. Bringing molecules together costs a gas's entropy here, so a barrier from the separate reactants probably grows too fast with temperature, by roughly 15 kJ/mol in 100 K, and these rates give no reliable activation energy."}, "known_errors": "These calculations missed their check against measurements, in every method. On 31 measured rates of molecules in water, ωB97M-V's barriers are 13 kJ/mol (17%) off on average, which is over a hundredfold in rate. It orders 49 of 53 clearly different pairs of molecules' rates rightly, but its differences are about as far off as the measured ones are large. Against 19 etch rates of Si, Ge and their compounds, each taken as one site's barrier, it's 27 kJ/mol (30%) off, and orders only 16 of 21 clear pairs rightly, so it doesn't predict selectivities. Its 22 activation energies are 30 kJ/mol (51%) too low on average. No molecule tested an oxidation, fluoride's attack on Si, or any bond of Si or Ge but Si–O, and nothing tested HfO₂, ZrO₂, a low-k film or any III–V compound but AlN. For metals, ωB97M-V's barriers are 15 kJ/mol (29%) too low on average for eight exchanges on dissolved Al and Ga. Against nine etch rates of metals' oxides they are 44 (54%) too low, and order only 8 of 14 clear pairs rightly. The products' complex is the lowest oxidised form that was found, which may lie further steps beyond the last saddle. In our own tests, three new searches in place of the one, with an earlier and less thorough way of following them up, moved 102 barriers by 4 kJ/mol (6%) on average, 13 of them by over 10, and by at most 26. Converging and vibrating the structures again in a triple-zeta basis on every atom moved 21 smaller cases' barriers by 1.2 kJ/mol (1.4%) on average, and by at most 4. The forces leave out the grid's response. Adding it, on a finer grid, moved 34 structures' free energies by 0.3 kJ/mol on average (0.4% of a typical barrier), and by at most 3.", "separate_reactants": {"about": "The zero of every level is the cluster alone at 1 mol/L, and the etchant together with its waters at 1 mol/L, each in the continuum. Its metal has taken up no more water there, so the other levels include any that it then binds.", "cluster": {"centre": "In2", "centre's_charge": 1.33, "centre's_neighbours": [{"atoms": "In2–As5", "group": "AsH₂, which leaves", "length_ang": 2.59, "bond_order": 0.94, "charge": -0.16}, {"atoms": "In2–O1", "group": "OH", "length_ang": 2.078, "bond_order": 0.55, "charge": -1.02, "hydrogen_bonds_accepted": 0, "angle_from_the_leaving_atom": 128}, {"atoms": "In2–O3", "group": "OH₂", "length_ang": 2.346, "bond_order": 0.23, "charge": -0.73, "hydrogen_bonds_accepted": 0, "angle_from_the_leaving_atom": 106}, {"atoms": "In2–O4", "group": "OH", "length_ang": 2.08, "bond_order": 0.55, "charge": -1.02, "hydrogen_bonds_accepted": 0, "angle_from_the_leaving_atom": 128}], "highest_filled_eV": -8.872, "lowest_empty_eV": 0.272}, "etchant_with_its_waters": {"molecules": "Cl₂ + 3 H₂O", "highest_filled_eV": -10.722, "imaginary_modes_counted_as_real_per_cm": ["30i"]}}, "mechanism": "oxidation in several steps", "lowest_path_found": [{"point": "the reactants' complex", "molecules": "AsInH₆O₃ + Cl₂ + 3 H₂O", "free_energy_at_25_C_kJ_per_mol": {"ωB97M-V": 3.6, "PBE0-D3(BJ)": -3.2, "r²SCAN-D4": 0.2, "LC-ωPBE-D3(BJ)": -0.4, "ωB97M-V in C-PCM": -8.1}, "energy_without_thermal_terms_by_ωB97M-V_kJ_per_mol": -66.4, "centre": "In2", "centre's_charge": 1.3, "centre's_neighbours": [{"atoms": "In2–As5", "group": "AsH₂, which leaves", "length_ang": 2.588, "bond_order": 0.96, "charge": -0.14}, {"atoms": "In2–O1", "group": "OH", "length_ang": 2.092, "bond_order": 0.52, "charge": -0.94, "hydrogen_bonds_accepted": 1, "angle_from_the_leaving_atom": 126}, {"atoms": "In2–O3", "group": "OH₂", "length_ang": 2.278, "bond_order": 0.27, "charge": -0.74, "hydrogen_bonds_accepted": 0, "angle_from_the_leaving_atom": 108}, {"atoms": "In2–O9", "group": "OH", "length_ang": 2.091, "bond_order": 0.52, "charge": -0.94, "hydrogen_bonds_accepted": 1, "angle_from_the_leaving_atom": 126}], "imaginary_modes_counted_as_real_per_cm": ["50i"]}, {"point": "held point 1", "what": "No lower saddle was found for this part, in which In2–Cl7 forms, As5–Cl6 forms and Cl6–Cl7 breaks. In its place this is the structure relaxed with As5–Cl6 held apart, from which DFT falls to the bonded side when it's let go.", "force_left_on_that_bond_eV_per_ang": 0.07, "free_energy_at_25_C_kJ_per_mol": {"ωB97M-V": 0.4, "PBE0-D3(BJ)": -5.5, "r²SCAN-D4": 0.5, "LC-ωPBE-D3(BJ)": -5.8, "ωB97M-V in C-PCM": -10.2}, "energy_without_thermal_terms_by_ωB97M-V_kJ_per_mol": -63.6, "note": "By ωB97M-V, with the thermal terms, it lies under a neighbouring minimum, and so is no barrier from that side.", "centre": "In2", "centre's_charge": 1.29, "centre's_neighbours": [{"atoms": "In2–As5", "group": "AsH₂, which leaves", "length_ang": 2.595, "bond_order": 0.95, "charge": -0.13}, {"atoms": "In2–O1", "group": "OH", "length_ang": 2.094, "bond_order": 0.51, "charge": -0.94, "hydrogen_bonds_accepted": 1, "angle_from_the_leaving_atom": 125}, {"atoms": "In2–O3", "group": "OH", "length_ang": 2.094, "bond_order": 0.51, "charge": -0.94, "hydrogen_bonds_accepted": 1, "angle_from_the_leaving_atom": 125}, {"atoms": "In2–O4", "group": "OH₂", "length_ang": 2.243, "bond_order": 0.3, "charge": -0.75, "hydrogen_bonds_accepted": 0, "angle_from_the_leaving_atom": 108}], "other_changing_bonds": [{"atoms": "As5–Cl6", "length_ang": 3.808, "bond_order": 0}], "other_imaginary_modes_counted_as_real_per_cm": ["47i"]}, {"point": "intermediate 1", "what": "an intermediate with the bond whole, and a new group other than water on the metal, after the oxidant has split", "molecules": "AsInH₈O₄Cl₂ + 2 H₂O", "free_energy_at_25_C_kJ_per_mol": {"ωB97M-V": -258.1, "PBE0-D3(BJ)": -246.4, "r²SCAN-D4": -252.3, "LC-ωPBE-D3(BJ)": -269.6, "ωB97M-V in C-PCM": -260.5}, "energy_without_thermal_terms_by_ωB97M-V_kJ_per_mol": -339.6, "centre": "In2", "centre's_charge": 1.37, "centre's_neighbours": [{"atoms": "In2–As5", "group": "AsH₂(Cl), which leaves", "length_ang": 3.066, "bond_order": 0.28, "charge": 0.52}, {"atoms": "In2–O1", "group": "OH", "length_ang": 2.089, "bond_order": 0.51, "charge": -0.94, "hydrogen_bonds_accepted": 1, "angle_from_the_leaving_atom": 86}, {"atoms": "In2–O3", "group": "OH₂", "length_ang": 2.317, "bond_order": 0.25, "charge": -0.74, "hydrogen_bonds_accepted": 0, "angle_from_the_leaving_atom": 88}, {"atoms": "In2–O4", "group": "OH₂", "length_ang": 2.272, "bond_order": 0.27, "charge": -0.74, "hydrogen_bonds_accepted": 0, "angle_from_the_leaving_atom": 174}, {"atoms": "In2–Cl7", "group": "Cl", "length_ang": 2.497, "bond_order": 0.62, "charge": -0.58, "hydrogen_bonds_accepted": 0, "angle_from_the_leaving_atom": 89}, {"atoms": "In2–O10", "group": "OH", "length_ang": 2.094, "bond_order": 0.5, "charge": -0.94, "hydrogen_bonds_accepted": 1, "angle_from_the_leaving_atom": 87}]}, {"point": "held point 2", "what": "No clearly lower saddle was found for this part, in which As5–O9 forms. So B3LYP-D4 held that bond at a series of lengths, and relaxed each structure from its neighbour, starting from an arrangement that the learned potential had searched for. All of that scan lies under a minimum with the bond whole, in another arrangement, so this is that minimum, with the bond held. Any barrier between the two arrangements isn't counted.", "scan's_lengths_ang": [2.4, 2.43, 2.59, 2.75, 2.91, 3.07], "scan's_B3LYP-D4_energies_above_a_minimum_with_the_bond_whole_kJ_per_mol": [-5.1, -5.4, -5.3, -4.1, -3.2, -2.8], "free_energy_at_25_C_kJ_per_mol": {"ωB97M-V": -253.0, "PBE0-D3(BJ)": -241.8, "r²SCAN-D4": -251.3, "LC-ωPBE-D3(BJ)": -262.9, "ωB97M-V in C-PCM": -253.6}, "energy_without_thermal_terms_by_ωB97M-V_kJ_per_mol": -336.0, "centre": "In2", "centre's_charge": 1.36, "centre's_neighbours": [{"atoms": "In2–As5", "group": "AsH₂(Cl)(O), which leaves", "length_ang": 3.0, "bond_order": 0.32, "charge": 0.54}, {"atoms": "In2–O1", "group": "OH", "length_ang": 2.073, "bond_order": 0.56, "charge": -1.0, "hydrogen_bonds_accepted": 0, "angle_from_the_leaving_atom": 90}, {"atoms": "In2–O3", "group": "OH", "length_ang": 2.123, "bond_order": 0.45, "charge": -0.9, "hydrogen_bonds_accepted": 2, "angle_from_the_leaving_atom": 85}, {"atoms": "In2–O4", "group": "OH₂", "length_ang": 2.271, "bond_order": 0.28, "charge": -0.74, "hydrogen_bonds_accepted": 0, "angle_from_the_leaving_atom": 173}, {"atoms": "In2–Cl6", "group": "Cl", "length_ang": 2.487, "bond_order": 0.63, "charge": -0.58, "hydrogen_bonds_accepted": 0, "angle_from_the_leaving_atom": 94}, {"atoms": "In2–O8", "group": "OH₂", "length_ang": 2.382, "bond_order": 0.21, "charge": -0.72, "hydrogen_bonds_accepted": 0, "angle_from_the_leaving_atom": 85}], "other_changing_bonds": [{"atoms": "As5–O9", "length_ang": 2.396, "bond_order": 0.2}]}, {"point": "intermediate 2", "what": "an intermediate with the bond whole, and a new group other than water on the metal, after the oxidant has split", "molecules": "AsInH₁₀O₅Cl₂ + H₂O", "free_energy_at_25_C_kJ_per_mol": {"ωB97M-V": -253.4, "PBE0-D3(BJ)": -242.1, "r²SCAN-D4": -251.6, "LC-ωPBE-D3(BJ)": -263.2, "ωB97M-V in C-PCM": -254.0}, "energy_without_thermal_terms_by_ωB97M-V_kJ_per_mol": -336.0, "centre": "In2", "centre's_charge": 1.36, "centre's_neighbours": [{"atoms": "In2–As5", "group": "AsH₂(Cl)(O), which leaves", "length_ang": 3.0, "bond_order": 0.32, "charge": 0.54}, {"atoms": "In2–O1", "group": "OH", "length_ang": 2.073, "bond_order": 0.56, "charge": -1.0, "hydrogen_bonds_accepted": 0, "angle_from_the_leaving_atom": 90}, {"atoms": "In2–O3", "group": "OH", "length_ang": 2.123, "bond_order": 0.45, "charge": -0.9, "hydrogen_bonds_accepted": 2, "angle_from_the_leaving_atom": 85}, {"atoms": "In2–O4", "group": "OH₂", "length_ang": 2.271, "bond_order": 0.28, "charge": -0.74, "hydrogen_bonds_accepted": 0, "angle_from_the_leaving_atom": 173}, {"atoms": "In2–Cl6", "group": "Cl", "length_ang": 2.487, "bond_order": 0.63, "charge": -0.58, "hydrogen_bonds_accepted": 0, "angle_from_the_leaving_atom": 94}, {"atoms": "In2–O8", "group": "OH₂", "length_ang": 2.382, "bond_order": 0.21, "charge": -0.72, "hydrogen_bonds_accepted": 0, "angle_from_the_leaving_atom": 85}]}, {"point": "held point 3", "what": "No clearly lower saddle was found for this part, in which In2–As5 breaks. So B3LYP-D4 held that bond at a series of lengths, and relaxed each structure from its neighbour, starting from an arrangement that the learned potential had searched for. All of that scan lies under a minimum with the bond whole, in another arrangement, so this is that minimum, with the bond held. Any barrier between the two arrangements isn't counted.", "scan's_lengths_ang": [3.01, 3.16, 3.31], "scan's_B3LYP-D4_energies_above_a_minimum_with_the_bond_whole_kJ_per_mol": [-3.3, -5.6, -7.9], "free_energy_at_25_C_kJ_per_mol": {"ωB97M-V": -252.2, "PBE0-D3(BJ)": -240.9, "r²SCAN-D4": -250.4, "LC-ωPBE-D3(BJ)": -262.0, "ωB97M-V in C-PCM": -252.7}, "energy_without_thermal_terms_by_ωB97M-V_kJ_per_mol": -336.0, "centre": "In2", "centre's_charge": 1.36, "centre's_neighbours": [{"atoms": "In2–As5", "group": "AsH₂(Cl)(O), which leaves", "length_ang": 3.0, "bond_order": 0.32, "charge": 0.54}, {"atoms": "In2–O1", "group": "OH", "length_ang": 2.073, "bond_order": 0.56, "charge": -1.0, "hydrogen_bonds_accepted": 0, "angle_from_the_leaving_atom": 90}, {"atoms": "In2–O3", "group": "OH", "length_ang": 2.123, "bond_order": 0.45, "charge": -0.9, "hydrogen_bonds_accepted": 2, "angle_from_the_leaving_atom": 85}, {"atoms": "In2–O4", "group": "OH₂", "length_ang": 2.271, "bond_order": 0.28, "charge": -0.74, "hydrogen_bonds_accepted": 0, "angle_from_the_leaving_atom": 173}, {"atoms": "In2–Cl6", "group": "Cl", "length_ang": 2.487, "bond_order": 0.63, "charge": -0.58, "hydrogen_bonds_accepted": 0, "angle_from_the_leaving_atom": 94}, {"atoms": "In2–O8", "group": "OH₂", "length_ang": 2.382, "bond_order": 0.21, "charge": -0.72, "hydrogen_bonds_accepted": 0, "angle_from_the_leaving_atom": 85}]}, {"point": "the products' complex", "molecules": "InH₇O₄Cl₂ + AsH₃O + H₂O", "free_energy_at_25_C_kJ_per_mol": {"ωB97M-V": -319.0, "PBE0-D3(BJ)": -300.0, "r²SCAN-D4": -311.8, "LC-ωPBE-D3(BJ)": -325.7, "ωB97M-V in C-PCM": -329.7}, "energy_without_thermal_terms_by_ωB97M-V_kJ_per_mol": -407.5, "centre": "In2", "centre's_charge": 1.33, "centre's_neighbours": [{"atoms": "In2–As5", "group": "AsH₂(O), which leaves", "length_ang": 4.576, "bond_order": 0, "charge": 0.57}, {"atoms": "In2–O1", "group": "OH₂", "length_ang": 2.299, "bond_order": 0.26, "charge": -0.74, "hydrogen_bonds_accepted": 0}, {"atoms": "In2–O3", "group": "OH", "length_ang": 2.128, "bond_order": 0.43, "charge": -0.9, "hydrogen_bonds_accepted": 2}, {"atoms": "In2–O4", "group": "OH₂", "length_ang": 2.331, "bond_order": 0.23, "charge": -0.72, "hydrogen_bonds_accepted": 0}, {"atoms": "In2–Cl6", "group": "Cl", "length_ang": 2.462, "bond_order": 0.65, "charge": -0.56, "hydrogen_bonds_accepted": 0}, {"atoms": "In2–Cl7", "group": "Cl", "length_ang": 2.474, "bond_order": 0.64, "charge": -0.57, "hydrogen_bonds_accepted": 0}, {"atoms": "In2–O8", "group": "OH₂", "length_ang": 2.293, "bond_order": 0.27, "charge": -0.74, "hydrogen_bonds_accepted": 0}]}], "barrier": {"at_25_C_kJ_per_mol": {"ωB97M-V": 5.9, "PBE0-D3(BJ)": 5.6, "r²SCAN-D4": 1.9, "LC-ωPBE-D3(BJ)": 7.6, "ωB97M-V in C-PCM": 7.8}, "range_over_the_methods_kJ_per_mol": 5.9, "by_ωB97M-V_it_runs": "from intermediate 1 to held point 3", "its_parts_by_ωB97M-V_kJ_per_mol": {"energy_in_a_vacuum": 54.5, "the_continuum": -50.8, "zero_point_energy": 1.2, "thermal_enthalpy": -1.2, "minus_T_times_entropy": 2.3}, "the_same_rise_by_the_structures'_B3LYP-D4_kJ_per_mol": 6.0}, "rates": [{"celsius": 25, "barrier_by_ωB97M-V_kJ_per_mol": 5.9, "log10_of_the_rate_per_second_with_1_mol_per_L_of_etchant": {"ωB97M-V": 11.8, "PBE0-D3(BJ)": 11.8, "r²SCAN-D4": 12.5, "LC-ωPBE-D3(BJ)": 11.5, "ωB97M-V in C-PCM": 11.4}}, {"celsius": 80, "barrier_by_ωB97M-V_kJ_per_mol": 15.7, "log10_of_the_rate_per_second_with_1_mol_per_L_of_etchant": {"ωB97M-V": 10.5, "PBE0-D3(BJ)": 11.6, "r²SCAN-D4": 11.0, "LC-ωPBE-D3(BJ)": 11.1, "ωB97M-V in C-PCM": 11.7}}], "another_path": {"mechanism": "oxidation in several steps", "points": ["the reactants' complex", {"point": "held point 4", "what": "No lower saddle was found for this part, in which As5–Cl6 forms and Cl6–Cl7 breaks. In its place this is the structure relaxed with As5–Cl6 held apart, from which DFT falls to the bonded side when it's let go.", "force_left_on_that_bond_eV_per_ang": 0.09, "free_energy_at_25_C_kJ_per_mol": {"ωB97M-V": 0.4, "PBE0-D3(BJ)": -1.6, "r²SCAN-D4": 4.5, "LC-ωPBE-D3(BJ)": -5.9, "ωB97M-V in C-PCM": -7.9}, "energy_without_thermal_terms_by_ωB97M-V_kJ_per_mol": -52.7, "note": "By ωB97M-V, with the thermal terms, it lies under a neighbouring minimum, and so is no barrier from that side.", "centre": "In2", "centre's_charge": 1.27, "centre's_neighbours": [{"atoms": "In2–As5", "group": "AsH₂, which leaves", "length_ang": 2.598, "bond_order": 0.94, "charge": -0.15}, {"atoms": "In2–O1", "group": "OH", "length_ang": 2.081, "bond_order": 0.56, "charge": -1.01, "hydrogen_bonds_accepted": 0, "angle_from_the_leaving_atom": 128}, {"atoms": "In2–O3", "group": "OH", "length_ang": 2.096, "bond_order": 0.5, "charge": -0.95, "hydrogen_bonds_accepted": 1, "angle_from_the_leaving_atom": 125}, {"atoms": "In2–O4", "group": "OH₂", "length_ang": 2.243, "bond_order": 0.3, "charge": -0.76, "hydrogen_bonds_accepted": 0, "angle_from_the_leaving_atom": 105}], "other_changing_bonds": [{"atoms": "As5–Cl6", "length_ang": 3.807, "bond_order": 0}], "other_imaginary_modes_counted_as_real_per_cm": ["54i"]}, {"point": "intermediate 3", "what": "an intermediate with the bond whole, and no new group other than water on the metal, after the oxidant has split", "molecules": "AsInH₁₀O₅Cl⁺ + Cl⁻ + H₂O", "free_energy_at_25_C_kJ_per_mol": {"ωB97M-V": -235.4, "PBE0-D3(BJ)": -222.7, "r²SCAN-D4": -229.2, "LC-ωPBE-D3(BJ)": -246.9, "ωB97M-V in C-PCM": -227.5}, "energy_without_thermal_terms_by_ωB97M-V_kJ_per_mol": -311.2, "centre": "In2", "centre's_charge": 1.51, "centre's_neighbours": [{"atoms": "In2–As5", "group": "AsH₂(Cl), which leaves", "length_ang": 2.977, "bond_order": 0.32, "charge": 0.53}, {"atoms": "In2–O1", "group": "OH₂", "length_ang": 2.268, "bond_order": 0.28, "charge": -0.73, "hydrogen_bonds_accepted": 0, "angle_from_the_leaving_atom": 176}, {"atoms": "In2–O3", "group": "OH", "length_ang": 2.056, "bond_order": 0.57, "charge": -0.99, "hydrogen_bonds_accepted": 0, "angle_from_the_leaving_atom": 85}, {"atoms": "In2–O4", "group": "OH", "length_ang": 2.073, "bond_order": 0.53, "charge": -0.94, "hydrogen_bonds_accepted": 1, "angle_from_the_leaving_atom": 89}, {"atoms": "In2–O8", "group": "OH₂", "length_ang": 2.283, "bond_order": 0.29, "charge": -0.75, "hydrogen_bonds_accepted": 0, "angle_from_the_leaving_atom": 88}, {"atoms": "In2–O9", "group": "OH₂", "length_ang": 2.31, "bond_order": 0.25, "charge": -0.71, "hydrogen_bonds_accepted": 0, "angle_from_the_leaving_atom": 95}]}, {"point": "saddle 1", "what": "Between the two ends of its descents, As5–O3 forms and In2–As5 breaks.", "unstable_mode_per_cm": "58i", "that_mode_mostly_changes": ["O3–As5"], "free_energy_at_25_C_kJ_per_mol": {"ωB97M-V": -226.1, "PBE0-D3(BJ)": -213.1, "r²SCAN-D4": -220.0, "LC-ωPBE-D3(BJ)": -237.4, "ωB97M-V in C-PCM": -224.7}, "energy_without_thermal_terms_by_ωB97M-V_kJ_per_mol": -304.0, "centre": "In2", "centre's_charge": 1.53, "centre's_neighbours": [{"atoms": "In2–As5", "group": "AsH₂(Cl), which leaves", "length_ang": 2.949, "bond_order": 0.31, "charge": 0.52}, {"atoms": "In2–O1", "group": "OH", "length_ang": 2.063, "bond_order": 0.58, "charge": -1.0, "hydrogen_bonds_accepted": 0, "angle_from_the_leaving_atom": 177}, {"atoms": "In2–O3", "group": "OH", "length_ang": 2.097, "bond_order": 0.48, "charge": -0.94, "hydrogen_bonds_accepted": 1, "angle_from_the_leaving_atom": 69}, {"atoms": "In2–O8", "group": "OH₂", "length_ang": 2.281, "bond_order": 0.28, "charge": -0.73, "hydrogen_bonds_accepted": 0, "angle_from_the_leaving_atom": 83}, {"atoms": "In2–O9", "group": "OH₂", "length_ang": 2.274, "bond_order": 0.28, "charge": -0.74, "hydrogen_bonds_accepted": 0, "angle_from_the_leaving_atom": 83}, {"atoms": "In2–O10", "group": "OH₂", "length_ang": 2.252, "bond_order": 0.29, "charge": -0.73, "hydrogen_bonds_accepted": 0, "angle_from_the_leaving_atom": 84}], "other_changing_bonds": [{"atoms": "O3–As5", "length_ang": 2.936, "bond_order": 0.07}]}, "the products' complex"], "barrier_at_25_C_kJ_per_mol": {"ωB97M-V": 17.6, "PBE0-D3(BJ)": 24.5, "r²SCAN-D4": 26.8, "LC-ωPBE-D3(BJ)": 13.7, "ωB97M-V in C-PCM": 17.7}}, "other_minima": [{"point": "intermediate 4", "what": "an intermediate with the bond whole, and no new group other than water on the metal, after the oxidant has split", "molecules": "AsInH₁₀O₅Cl₂ + H₂O", "free_energy_at_25_C_kJ_per_mol": {"ωB97M-V": -243.7, "PBE0-D3(BJ)": -237.6, "r²SCAN-D4": -246.8, "LC-ωPBE-D3(BJ)": -251.1, "ωB97M-V in C-PCM": -242.4}, "energy_without_thermal_terms_by_ωB97M-V_kJ_per_mol": -319.3, "centre": "In2", "centre's_charge": 1.52, "centre's_neighbours": [{"atoms": "In2–As5", "group": "AsH₂(Cl)(Cl), which leaves", "length_ang": 3.112, "bond_order": 0.27, "charge": 0.47}, {"atoms": "In2–O1", "group": "OH", "length_ang": 2.068, "bond_order": 0.54, "charge": -0.94, "hydrogen_bonds_accepted": 1, "angle_from_the_leaving_atom": 87}, {"atoms": "In2–O3", "group": "OH₂", "length_ang": 2.301, "bond_order": 0.26, "charge": -0.72, "hydrogen_bonds_accepted": 0, "angle_from_the_leaving_atom": 85}, {"atoms": "In2–O4", "group": "OH₂", "length_ang": 2.237, "bond_order": 0.3, "charge": -0.73, "hydrogen_bonds_accepted": 0, "angle_from_the_leaving_atom": 176}, {"atoms": "In2–O8", "group": "OH₂", "length_ang": 2.318, "bond_order": 0.25, "charge": -0.72, "hydrogen_bonds_accepted": 0, "angle_from_the_leaving_atom": 85}, {"atoms": "In2–O10", "group": "OH", "length_ang": 2.048, "bond_order": 0.6, "charge": -0.98, "hydrogen_bonds_accepted": 0, "angle_from_the_leaving_atom": 88}]}], "ways_into_side_wells": [{"from": "intermediate 1", "to": "intermediate 4", "point": "saddle 2", "what": "Between the two ends of its descents, As5–Cl7 forms and In2–Cl7 breaks.", "unstable_mode_per_cm": "56i", "that_mode_mostly_changes": ["In2–Cl7"], "free_energy_at_25_C_kJ_per_mol": {"ωB97M-V": -223.0, "PBE0-D3(BJ)": -220.2, "r²SCAN-D4": -224.8, "LC-ωPBE-D3(BJ)": -233.5, "ωB97M-V in C-PCM": -223.3}, "energy_without_thermal_terms_by_ωB97M-V_kJ_per_mol": -304.9, "centre": "In2", "centre's_charge": 1.46, "centre's_neighbours": [{"atoms": "In2–As5", "group": "AsH₂(Cl)(Cl), which leaves", "length_ang": 2.84, "bond_order": 0.39, "charge": 0.49}, {"atoms": "In2–O1", "group": "OH", "length_ang": 2.054, "bond_order": 0.56, "charge": -0.92, "hydrogen_bonds_accepted": 1, "angle_from_the_leaving_atom": 94}, {"atoms": "In2–O3", "group": "OH₂", "length_ang": 2.254, "bond_order": 0.29, "charge": -0.73, "hydrogen_bonds_accepted": 0, "angle_from_the_leaving_atom": 84}, {"atoms": "In2–O4", "group": "OH₂", "length_ang": 2.294, "bond_order": 0.27, "charge": -0.73, "hydrogen_bonds_accepted": 0, "angle_from_the_leaving_atom": 165}, {"atoms": "In2–Cl7", "group": "Cl(As)", "length_ang": 3.099, "bond_order": 0.2, "charge": -0.64, "hydrogen_bonds_accepted": 0, "angle_from_the_leaving_atom": 54}, {"atoms": "In2–O10", "group": "OH", "length_ang": 2.039, "bond_order": 0.62, "charge": -0.97, "hydrogen_bonds_accepted": 0, "angle_from_the_leaving_atom": 100}], "other_changing_bonds": [{"atoms": "As5–Cl7", "length_ang": 2.712, "bond_order": 0.29}]}, {"from": "intermediate 3", "to": "intermediate 4", "point": "held point 5", "what": "No lower saddle was found for this part, in which As5–Cl6 forms. In its place this is the structure relaxed with As5–Cl6 held apart, from which DFT falls to the bonded side when it's let go.", "force_left_on_that_bond_eV_per_ang": 0.07, "free_energy_at_25_C_kJ_per_mol": {"ωB97M-V": -229.7, "PBE0-D3(BJ)": -216.0, "r²SCAN-D4": -223.0, "LC-ωPBE-D3(BJ)": -241.4, "ωB97M-V in C-PCM": -224.8}, "energy_without_thermal_terms_by_ωB97M-V_kJ_per_mol": -308.8, "centre": "In2", "centre's_charge": 1.5, "centre's_neighbours": [{"atoms": "In2–As5", "group": "AsH₂(Cl), which leaves", "length_ang": 2.986, "bond_order": 0.33, "charge": 0.52}, {"atoms": "In2–O1", "group": "OH", "length_ang": 2.053, "bond_order": 0.59, "charge": -0.99, "hydrogen_bonds_accepted": 0, "angle_from_the_leaving_atom": 93}, {"atoms": "In2–O3", "group": "OH₂", "length_ang": 2.299, "bond_order": 0.26, "charge": -0.74, "hydrogen_bonds_accepted": 0, "angle_from_the_leaving_atom": 88}, {"atoms": "In2–O4", "group": "OH₂", "length_ang": 2.274, "bond_order": 0.26, "charge": -0.71, "hydrogen_bonds_accepted": 0, "angle_from_the_leaving_atom": 177}, {"atoms": "In2–O8", "group": "OH₂", "length_ang": 2.295, "bond_order": 0.27, "charge": -0.74, "hydrogen_bonds_accepted": 0, "angle_from_the_leaving_atom": 89}, {"atoms": "In2–O10", "group": "OH", "length_ang": 2.072, "bond_order": 0.53, "charge": -0.95, "hydrogen_bonds_accepted": 1, "angle_from_the_leaving_atom": 87}], "other_changing_bonds": [{"atoms": "As5–Cl6", "length_ang": 3.808, "bond_order": 0}]}], "net_reaction": {"about": "That bond's reaction with the neutral reagent, between separate molecules in the continuum with no explicit water, each at 1 mol/L but for water, which is pure. The path's own products may differ from these, as by taking up water. Against eight measured equilibria, ωB97M-V's net reactions are 28 kJ/mol (109%) too favourable for the four in which HF replaces a borate's OH, and 6 (47%) off on average for the rest.", "smiles": "ClCl + [OH][In]([OH])(<-[OH2])[AsH2] >> Cl[AsH2] + [OH][In]([OH])(<-[OH2])[Cl]", "free_energy_at_25_C_kJ_per_mol": {"ωB97M-V": -260.8, "PBE0-D3(BJ)": -252.6, "r²SCAN-D4": -257.9, "LC-ωPBE-D3(BJ)": -265.0, "CCSD(T)": -259.7, "ωB97M-V in C-PCM": -249.9}, "energy_without_thermal_terms_by_ωB97M-V_kJ_per_mol": -257.3}, "other_saddles_or_held_points": {"about": "These are the structures' own B3LYP-D4 energies, with no thermal terms, above the reactants' complex. None is on the paths above.", "list": [{"between": ["the products' complex", "an intermediate with the bond whole, and a new group other than water on the metal, after the oxidant has split"], "is_a_saddle": false, "energy_kJ_per_mol": -284.9, "changing_bonds_ang": ["In–As 4.21"]}, {"between": ["the products' complex", "intermediate 1"], "is_a_saddle": true, "energy_kJ_per_mol": -227.5, "changing_bonds_ang": ["In–As 3.77", "O–H 1.41", "O–H 1.62", "O–H 1.07", "O–H 1.16", "O–H 1.27"]}, {"between": ["intermediate 2", "an intermediate with the bond whole, and a new group other than water on the metal, after the oxidant has split"], "is_a_saddle": true, "energy_kJ_per_mol": -218.9, "changing_bonds_ang": ["O–H 1.44", "In–Cl 3.81", "As–Cl 2.63", "As–O 1.98", "O–H 1.22", "O–H 1.20", "O–H 1.06"]}, {"between": ["the reactants' complex", "a side reaction's product"], "is_a_saddle": true, "energy_kJ_per_mol": 11.4, "changing_bonds_ang": ["O–Cl 3.59"]}]}, "starts_in_the_search": 6894, "doubts": ["Some of these results are doubtful; see the notes after them."], "series": ["In(OH)₂(H₂O) bound to an element of group V, in which what changes is the group that leaves", "M(OH)₂(H₂O)–AsH₂, in which what changes is the element M", "In(OH)₂(H₂O)–AsH₂ with each etchant"], "structures_ang": {"the separate cluster": ["O -0.539 2.284 -0.703", "In -0.107 0.570 0.389", "O -0.529 -0.839 -1.438", "O -1.982 0.349 1.265", "As 2.180 -0.184 1.342", "H 0.273 2.638 -1.095", "H -0.407 -1.780 -1.226", "H -1.444 -0.767 -1.762", "H -1.946 -0.334 1.951", "H 2.767 -0.292 -0.064", "H 1.734 -1.646 1.341"], "the reactants' complex": ["O 1.842 -0.116 0.890", "In 0.151 -1.344 0.976", "O -0.679 -0.581 -1.004", "O -0.809 1.990 -1.016", "As 0.163 -3.931 0.912", "Cl 1.057 -1.077 -2.872", "Cl 2.458 -1.455 -4.328", "O 1.874 2.085 -0.573", "O -1.002 -0.144 2.242", "O -1.798 2.268 1.512", "H 2.622 -0.647 0.669", "H -0.793 0.437 -1.040", "H -1.529 -0.976 -1.259", "H 0.160 2.151 -0.881", "H -1.279 -3.954 0.406", "H 0.731 -3.920 -0.506", "H 1.892 1.258 0.000", "H 2.186 2.801 -0.001", "H -1.217 2.177 -0.132", "H -1.723 -0.664 2.629", "H -2.765 2.296 1.566", "H -1.542 1.343 1.813"], "held point 1": ["O -0.922 1.530 -0.413", "In -0.274 -0.327 -1.131", "O -0.277 -1.498 0.606", "O 1.895 0.234 -1.011", "As -0.728 -1.231 -3.521", "Cl -3.842 -1.738 -1.388", "Cl -5.493 -1.984 -0.204", "O 2.432 1.116 1.377", "O 1.486 -1.169 2.548", "O 0.223 2.713 1.642", "H -1.886 1.606 -0.472", "H -0.402 -2.430 0.372", "H 2.148 0.619 -0.102", "H 2.158 0.893 -1.674", "H -1.333 -2.539 -3.013", "H -2.090 -0.544 -3.621", "H 2.170 0.306 1.884", "H 1.692 1.755 1.535", "H 2.116 -1.905 2.513", "H 0.828 -1.349 1.811", "H 0.358 3.641 1.400", "H -0.257 2.301 0.861"], "intermediate 1": ["O 0.710 -1.441 -1.491", "In -0.641 -0.420 -0.267", "O 0.994 1.222 -0.247", "O -1.545 0.700 -2.025", "As 0.804 -1.731 2.098", "Cl 2.761 -0.735 2.583", "Cl -2.389 -2.200 -0.155", "O 3.053 -0.340 -0.983", "O -2.445 2.728 -0.558", "O -1.527 0.880 1.115", "H 0.569 -2.396 -1.411", "H 1.877 0.802 -0.438", "H -1.931 1.548 -1.659", "H -0.887 0.959 -2.691", "H 1.352 -3.146 2.086", "H 0.294 -1.765 3.526", "H 2.255 -0.911 -1.191", "H 3.449 -0.734 -0.190", "H -3.409 2.817 -0.510", "H -2.192 2.107 0.188", "H -2.224 0.410 1.597", "H 1.074 1.649 0.621"], "held point 2": ["O 1.260 2.023 -1.416", "In -0.037 0.751 -0.417", "O -1.088 -0.892 0.421", "O -1.607 1.043 -2.031", "As 2.123 0.051 1.545", "Cl -1.133 2.367 1.124", "Cl 4.062 1.069 0.688", "O 0.951 -0.919 -1.798", "O 0.336 -1.123 2.627", "O -3.447 -0.477 -0.836", "H 2.138 1.963 -1.007", "H -0.839 -1.712 -0.034", "H -1.350 0.676 -2.893", "H -2.415 0.532 -1.738", "H 2.806 -1.289 1.674", "H 2.381 0.571 2.939", "H 1.786 -0.588 -2.170", "H 1.186 -1.740 -1.333", "H -0.321 -1.081 1.865", "H -0.027 -0.542 3.314", "H -4.080 0.012 -0.290", "H -2.684 -0.695 -0.233"], "intermediate 2": ["O 1.260 2.023 -1.416", "In -0.037 0.751 -0.417", "O -1.088 -0.892 0.421", "O -1.607 1.043 -2.031", "As 2.123 0.051 1.545", "Cl -1.133 2.367 1.124", "Cl 4.062 1.069 0.688", "O 0.951 -0.919 -1.798", "O 0.336 -1.123 2.627", "O -3.447 -0.477 -0.836", "H 2.138 1.963 -1.007", "H -0.839 -1.712 -0.034", "H -1.350 0.676 -2.893", "H -2.415 0.532 -1.738", "H 2.806 -1.289 1.674", "H 2.381 0.571 2.939", "H 1.786 -0.588 -2.170", "H 1.186 -1.740 -1.333", "H -0.321 -1.081 1.865", "H -0.027 -0.542 3.314", "H -4.080 0.012 -0.290", "H -2.684 -0.695 -0.233"], "held point 3": ["O 1.260 2.023 -1.416", "In -0.037 0.751 -0.417", "O -1.088 -0.892 0.421", "O -1.607 1.043 -2.031", "As 2.123 0.051 1.545", "Cl -1.133 2.367 1.124", "Cl 4.062 1.069 0.688", "O 0.951 -0.919 -1.798", "O 0.336 -1.123 2.627", "O -3.447 -0.477 -0.836", "H 2.138 1.963 -1.007", "H -0.839 -1.712 -0.034", "H -1.350 0.676 -2.893", "H -2.415 0.532 -1.738", "H 2.806 -1.289 1.674", "H 2.381 0.571 2.939", "H 1.786 -0.588 -2.170", "H 1.186 -1.740 -1.333", "H -0.321 -1.081 1.865", "H -0.027 -0.542 3.314", "H -4.080 0.012 -0.290", "H -2.684 -0.695 -0.233"], "the products' complex": ["O -0.891 -2.690 -0.880", "In -0.055 -0.620 -1.430", "O -1.317 0.181 0.085", "O 1.340 -0.927 0.412", "As 1.064 2.205 1.991", "Cl 1.748 -1.722 -2.694", "Cl -1.634 -0.209 -3.290", "O 1.008 1.405 -1.590", "O -0.100 2.485 0.579", "O -1.732 -1.995 1.562", "H -1.188 -2.638 0.073", "H -1.596 -1.093 1.149", "H 2.280 -1.002 0.176", "H -2.183 0.386 -0.301", "H 0.374 3.136 2.988", "H 2.045 3.281 1.541", "H 0.817 1.887 -2.411", "H 1.298 -0.209 1.074", "H -1.050 -2.071 2.246", "H -0.652 1.651 0.490", "H 0.668 1.974 -0.840", "H -0.244 -3.412 -0.928"], "held point 4": ["O -1.391 1.066 0.684", "In -0.562 -0.423 -0.510", "O -0.306 -1.838 1.017", "O 1.568 0.281 -0.519", "As -1.121 -0.965 -2.988", "Cl -4.048 -1.824 -0.711", "Cl -5.562 -2.235 0.605", "O 1.895 2.073 -2.520", "O 0.777 -0.739 3.157", "O 2.182 1.205 1.913", "H -1.891 1.685 0.132", "H 0.153 -2.623 0.684", "H 1.823 0.689 0.358", "H 1.722 0.968 -1.220", "H -1.716 -2.336 -2.664", "H -2.483 -0.274 -2.940", "H 2.675 2.643 -2.424", "H 1.146 2.689 -2.552", "H 1.334 -1.394 3.603", "H 0.387 -1.215 2.360", "H 1.684 0.524 2.441", "H 1.733 2.044 2.097"], "intermediate 3": ["O -2.640 -0.019 0.102", "In -0.427 0.089 0.586", "O -0.633 1.724 1.816", "O -0.021 -1.667 -0.440", "As 2.490 0.401 1.090", "Cl 3.809 -1.184 0.214", "Cl -3.047 1.887 -2.249", "O -0.147 1.331 -1.308", "O -0.808 -1.171 2.486", "O 1.048 -0.673 -2.668", "H -2.871 0.584 -0.663", "H -0.423 2.522 1.307", "H 0.586 -1.019 -3.446", "H 0.577 -2.224 0.081", "H 3.269 1.587 0.557", "H 3.106 0.389 2.474", "H 0.283 0.731 -1.975", "H -0.533 -0.735 3.310", "H -1.031 1.578 -1.690", "H -0.357 -2.032 2.482", "H -2.920 -0.908 -0.176", "H 0.690 -1.190 -1.890"], "saddle 1": ["O 0.956 1.648 2.001", "In 0.309 0.484 0.426", "O 1.572 -1.128 -0.024", "O 0.521 -3.073 1.421", "As -0.697 -1.049 -1.884", "Cl -1.163 3.506 -2.244", "Cl -2.688 -0.809 -2.911", "O 1.172 1.829 -1.202", "O -1.046 -0.927 1.585", "O -1.590 1.664 0.150", "H 1.472 1.104 2.615", "H -1.539 2.306 -0.616", "H 1.097 -2.450 0.893", "H 1.855 2.421 -0.845", "H -0.785 -2.552 -1.721", "H 0.142 -1.057 -3.145", "H 0.481 2.428 -1.606", "H 1.030 -3.287 2.217", "H -1.221 -0.619 2.490", "H 2.480 -0.840 -0.204", "H -0.564 -1.801 1.671", "H -1.793 2.202 0.934"], "intermediate 4": ["O -1.107 1.051 0.689", "In 0.118 -0.084 -0.530", "O 1.655 1.627 -0.475", "O -0.789 0.772 -2.387", "As 1.520 -1.091 2.059", "Cl 3.483 0.489 1.803", "Cl -0.274 -2.787 2.622", "O -1.300 -1.890 -0.209", "O -2.702 2.128 -1.162", "O 1.449 -1.222 -1.593", "H -1.574 0.474 1.313", "H 2.340 1.408 0.203", "H -1.099 0.114 -3.031", "H -1.583 1.325 -2.124", "H 2.529 -2.195 2.273", "H 1.419 -0.622 3.492", "H -1.128 -2.596 -0.855", "H -1.104 -2.291 0.673", "H -2.613 3.093 -1.177", "H -2.202 1.822 -0.352", "H 1.704 -1.989 -1.059", "H 1.258 2.462 -0.175"], "saddle 2": ["O -1.784 -0.281 0.325", "In -0.070 -1.040 -0.515", "O 1.519 0.553 -0.386", "O -0.674 0.164 -2.371", "As 0.988 -1.909 1.973", "Cl 2.585 -0.387 2.818", "Cl -0.875 -3.622 0.997", "O 0.026 2.555 -1.301", "O -1.826 2.365 0.618", "O 0.767 -2.435 -1.745", "H -2.016 -0.792 1.116", "H 1.902 0.652 0.504", "H -0.485 1.123 -2.204", "H -0.159 -0.079 -3.158", "H 1.871 -3.112 2.182", "H 0.199 -1.937 3.256", "H 0.221 3.444 -1.634", "H -0.664 2.647 -0.586", "H -1.825 1.365 0.582", "H -1.492 2.591 1.499", "H 0.656 -3.301 -1.321", "H 1.135 1.435 -0.649"], "held point 5": ["O -1.794 1.803 0.852", "In -0.355 0.774 -0.190", "O 1.277 2.247 0.482", "O -0.806 2.082 -1.994", "As 0.380 -0.929 2.151", "Cl 3.647 0.363 0.682", "Cl -1.416 -1.883 3.104", "O -1.862 -0.829 -0.844", "O -0.007 -2.659 -1.390", "O 1.092 -0.257 -1.255", "H -2.032 1.303 1.648", "H 2.124 1.730 0.623", "H -0.443 1.740 -2.829", "H -1.753 2.231 -2.160", "H 1.188 -2.200 2.005", "H 1.015 -0.445 3.438", "H -1.341 -1.655 -1.060", "H -2.491 -1.069 -0.145", "H 0.551 -1.824 -1.392", "H 0.020 -2.995 -2.298", "H 1.937 -0.188 -0.764", "H 1.070 2.660 1.337"]}, "notes_on_the_results": {"doubts": ["Another path's highest level is nearly as low, and its barrier differs by over 10 kJ/mol. Which of the two is taken is uncertain.", "The highest point of the climb is held point 3, and no saddle, so the barrier is only a rough one."]}, "run_times": ["search by a learned potential (OrbMol-v2) plus a model of solvation, 8 runs (11 to 22 atoms): 110 to 1,378 s each on 16 vCPUs (AMD EPYC, Intel Xeon).", "convergence of saddles, with the descents to their ends, by B3LYP-D4 in C-PCM water, in PySCF, 20 runs (22 atoms): 188 to 1,478 s each on 8 vCPUs (AMD EPYC, Intel Xeon).", "relaxation of the lowest candidates by B3LYP-D4 in C-PCM water, in PySCF, 10 runs (22 atoms): 116 to 823 s each on 8 vCPUs (AMD EPYC, Intel Xeon).", "vibrations by B3LYP-D4 in C-PCM water, in PySCF, 16 runs (22 atoms): 672 to 1,861 s each on 16 vCPUs (AMD EPYC, Intel Xeon).", "def2-TZVPD single points in PySCF, in four functionals in SMD water, and in ωB97M-V also in C-PCM and a vacuum, 26 runs (2 to 22 atoms): 28 to 1,578 s each on 4 vCPUs (AMD EPYC, Intel Xeon).", "relaxed scan of a bond by B3LYP-D4 in C-PCM water, in PySCF, 2 runs (22 atoms): 325 to 571 s each on 8 vCPUs (AMD EPYC, Intel Xeon).", "relaxation of the lowest candidates by B3LYP-D4 in C-PCM water, in PySCF, 5 runs (2 to 11 atoms): 12 to 184 s each on 4 vCPUs (AMD EPYC).", "vibrations by B3LYP-D4 in C-PCM water, in PySCF, 5 runs (2 to 11 atoms): 7 to 252 s each on 4 vCPUs (AMD EPYC).", "search by a learned potential (OrbMol-v2) plus a model of solvation, 3 runs (2 to 9 atoms): 12 to 236 s each on 4 vCPUs (AMD EPYC)."]}